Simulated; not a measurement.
{"material": "amorphous Ba₀.₆Al₀.₄O₁.₂ on Si", "family": "amorphous insulators on silicon, germanium and other cubic channels", "design": {"channel": "Si", "host": "Ba", "guest": "Al", "share": 0.4, "nitrogen": 0}, "what": "one periodic stack of amorphous Ba₀.₆Al₀.₄O₁.₂ and Si(001), with two interfaces", "formula": "Al20Ba30O76Si88", "method": "A stack is periodic, with two abrupt interfaces on Si(001), and has no native oxide, interlayer, hydrogen or fixed charge. The insulator has just enough extra anions to take the electrons of the faces' cut bonds. The insulator was melted and quenched between the faces by the learned potential PET-MAD, with every mass set to 25 u, under restraints that keep the channel whole, its back bonds free of anions, the anions apart and the film unpolarised. Then r²SCAN relaxed it for up to about eight steps at one k-point, with the channel's inner planes held, and lined up the two sides by the potentials at their atoms. The insulator's edges are medians over 6 cells of the glass alone, which PET-MAD quenched and r²SCAN relaxed. They are from PBE0 with 1/ε∞ of exact exchange, in one snapshot of PET-MAD's zero-point and 300 K vibrations. The channel's edges are HSE06's at r²SCAN's lattice, with the valence edge raised as spin–orbit coupling raises r²SCAN's. The code is our DFT code, but for the channel's lattice and spin–orbit shift and the glass's ε∞, which are VASP's.", "check_against_measurements": {"summary": "This method failed its check, against internal photoemission from one group on 12 channels and photoemission from seven groups on silicon. Between channels, a change in the insulator's conduction edge over the channel's valence edge was 0.68 eV off (root mean square), where 0.5 was allowed and predicting no change gives 0.70. A change of insulator was 0.69 eV off for electrons, against 0.64, and 0.87 for holes, against 0.92. Without silica, both were about twice as far off as predicting no change. Against internal photoemission, the conduction edges of insulators other than silica lay 0.5 eV too low on silicon, on average, and 0.5 eV too high on germanium. Barriers for holes were 0.7 eV too high on average, and Al₂O₃'s and HfO₂'s on silicon 0.9 to 2.3 eV too high. Nine of the alloy channels weren't compared, SiGe among them. The channel's gap, which the barrier for electrons subtracts, is unchecked, as are the density, the permittivity and the bonds.", "properties": {}}, "caveats": ["The potential feels no long-range field, and it sets where the ions near the interface end up, and so the interface's dipole. Melting eight pairs again in r²SCAN moved their mean barriers by up to 0.7 eV, and the standard errors leave that out.", "A stack has a gap if r²SCAN gives it over 0.3 eV at its one k-point. The others are averaged in, and the mean is unsound if they are the majority.", "By our own rule, a cell is partly crystallised if its cations' strongest Bragg peak is over half a perfect crystal's. Glassy ones have 0.15 to 0.4 of it, and some lie between.", "The hybrid's gaps of these glasses can miss those of real films by about 2 eV either way. Silica's is 9.9 eV against a measured 8.9 (Afanas'ev and Stesmans, 2000)."], "this_stack": {"electron_barrier_ev": 1.568, "hole_barrier_ev": 2.673, "r2scan_gap_at_one_k_point_ev": 1.185}, "mean_of_all_stacks": {"electron_barrier_ev": 1.427, "hole_barrier_ev": 2.814, "percent_with_a_gap": 90.0}, "partly_crystallised": false, "strongest_bragg_peak_of_the_cations": 0.198, "mean_atom_of_the_channel_faces": {"bonds_to_insulator_anions": 2.0, "bonds_to_insulator_cations": 0.0, "bonds_along_the_face": 0.0, "share_with_under_four_bonds": 0.0}, "largest_force_left_ev_angstrom": 0.061, "quench_ps": 13.8, "structure_from_learned_potential": {"lattice_angstrom": [[10.88, 0.0, 0.0], [0.0, 10.88, 0.0], [0.0, 0.0, 35.309]], "sites_fractional": [["Si", 0.0141, 0.0112, 0.3868], ["Si", 0.2243, 0.2231, 0.3844], ["Si", 0.9812, 0.4905, 0.382], ["Si", 0.277, 0.7709, 0.3892], ["Si", 0.4826, 0.983, 0.3813], ["Si", 0.7814, 0.2709, 0.3895], ["Si", 0.5271, 0.5323, 0.3896], ["Si", 0.7314, 0.7417, 0.3819], ["Si", 0.1242, 0.3739, 0.3469], ["Si", 0.3701, 0.1244, 0.3455], ["Si", 0.1268, 0.8696, 0.3498], ["Si", 0.3765, 0.6252, 0.3494], ["Si", 0.6255, 0.3735, 0.3514], ["Si", 0.8749, 0.1242, 0.3487], ["Si", 0.6216, 0.876, 0.3434], ["Si", 0.872, 0.6288, 0.3447], ["Si", 0.9987, 0.2482, 0.3084], ["Si", 0.2458, 0.9962, 0.3083], ["Si", 0.0022, 0.7517, 0.3086], ["Si", 0.2521, 0.4999, 0.3095], ["Si", 0.5006, 0.2526, 0.3097], ["Si", 0.7514, 0.0026, 0.3084], ["Si", 0.4971, 0.7468, 0.3074], ["Si", 0.7461, 0.4979, 0.3087], ["Si", 0.125, 0.125, 0.2696], ["Si", 0.375, 0.375, 0.2696], ["Si", 0.125, 0.625, 0.2696], ["Si", 0.375, 0.875, 0.2696], ["Si", 0.625, 0.125, 0.2696], ["Si", 0.875, 0.375, 0.2696], ["Si", 0.625, 0.625, 0.2696], ["Si", 0.875, 0.875, 0.2696], ["Si", 0.0, 0.0, 0.2311], ["Si", 0.25, 0.25, 0.2311], ["Si", 0.0, 0.5, 0.2311], ["Si", 0.25, 0.75, 0.2311], ["Si", 0.5, 0.0, 0.2311], ["Si", 0.75, 0.25, 0.2311], ["Si", 0.5, 0.5, 0.2311], ["Si", 0.75, 0.75, 0.2311], ["Si", 0.125, 0.375, 0.1926], ["Si", 0.375, 0.125, 0.1926], ["Si", 0.125, 0.875, 0.1926], ["Si", 0.375, 0.625, 0.1926], ["Si", 0.625, 0.375, 0.1926], ["Si", 0.875, 0.125, 0.1926], ["Si", 0.625, 0.875, 0.1926], ["Si", 0.875, 0.625, 0.1926], ["Si", 0.0, 0.25, 0.1541], ["Si", 0.25, 0.0, 0.1541], ["Si", 0.0, 0.75, 0.1541], ["Si", 0.25, 0.5, 0.1541], ["Si", 0.5, 0.25, 0.1541], ["Si", 0.75, 0.0, 0.1541], ["Si", 0.5, 0.75, 0.1541], ["Si", 0.75, 0.5, 0.1541], ["Si", 0.125, 0.125, 0.1155], ["Si", 0.375, 0.375, 0.1155], ["Si", 0.125, 0.625, 0.1155], ["Si", 0.375, 0.875, 0.1155], ["Si", 0.625, 0.125, 0.1155], ["Si", 0.875, 0.375, 0.1155], ["Si", 0.625, 0.625, 0.1155], ["Si", 0.875, 0.875, 0.1155], ["Si", 0.0004, 0.0014, 0.0748], ["Si", 0.2507, 0.2494, 0.0749], ["Si", 0.0001, 0.4992, 0.0805], ["Si", 0.2489, 0.7503, 0.0751], ["Si", 0.4881, 0.0129, 0.0781], ["Si", 0.7492, 0.2516, 0.0755], ["Si", 0.4977, 0.5001, 0.0746], ["Si", 0.7475, 0.7527, 0.0789], ["Si", 0.1183, 0.3794, 0.0405], ["Si", 0.3752, 0.1335, 0.0323], ["Si", 0.1229, 0.8753, 0.0351], ["Si", 0.3745, 0.6262, 0.0342], ["Si", 0.6233, 0.3751, 0.0355], ["Si", 0.8753, 0.1269, 0.035], ["Si", 0.6184, 0.8851, 0.0455], ["Si", 0.8756, 0.6228, 0.0445], ["Si", 0.9778, 0.2852, 0.9989], ["Si", 0.2723, 0.9778, 0.9961], ["Si", 0.002, 0.7237, 0.0024], ["Si", 0.2121, 0.5206, 0.9999], ["Si", 0.5278, 0.2368, 0.991], ["Si", 0.7193, 0.0126, 0.0033], ["Si", 0.4929, 0.7839, 0.003], ["Si", 0.7712, 0.4942, 0.0032], ["O", 0.0449, 0.261, 0.9579], ["O", 0.6016, 0.3844, 0.4965], ["Al", 0.825, 0.5434, 0.8195], ["O", 0.5197, 0.9317, 0.5393], ["Ba", 0.0066, 0.6928, 0.7456], ["O", 0.3832, 0.5352, 0.5056], ["O", 0.5391, 0.0357, 0.4197], ["Al", 0.8581, 0.8844, 0.4554], ["O", 0.81, 0.1471, 0.8965], ["O", 0.616, 0.6533, 0.4976], ["Ba", 0.7531, 0.8168, 0.5387], ["O", 0.6777, 0.093, 0.6678], ["Ba", 0.3787, 0.266, 0.8803], ["Ba", 0.721, 0.8472, 0.6724], ["Ba", 0.3354, 0.9791, 0.7449], ["Al", 0.5494, 0.4634, 0.8285], ["Ba", 0.2563, 0.103, 0.5619], ["O", 0.9715, 0.8136, 0.8901], ["O", 0.7268, 0.7573, 0.9062], ["Al", 0.8269, 0.0855, 0.8529], ["O", 0.9708, 0.9718, 0.4296], ["Al", 0.1282, 0.7831, 0.8861], ["O", 0.5767, 0.7518, 0.9663], ["O", 0.6393, 0.6791, 0.7221], ["O", 0.7357, 0.5726, 0.9657], ["O", 0.2483, 0.7236, 0.4311], ["O", 0.1757, 0.3874, 0.5208], ["Ba", 0.4244, 0.7347, 0.5756], ["O", 0.774, 0.8038, 0.421], ["O", 0.0265, 0.552, 0.4206], ["O", 0.8778, 0.3866, 0.395], ["O", 0.8297, 0.7018, 0.8283], ["O", 0.8745, 0.1928, 0.6263], ["O", 0.2727, 0.2685, 0.4255], ["Al", 0.1253, 0.4448, 0.7074], ["O", 0.1603, 0.9463, 0.8745], ["O", 0.706, 0.4606, 0.8419], ["O", 0.1825, 0.4882, 0.7536], ["Ba", 0.5207, 0.8673, 0.47], ["O", 0.4367, 0.1754, 0.7028], ["Ba", 0.7708, 0.1967, 0.5084], ["O", 0.4026, 0.0335, 0.8958], ["Al", 0.5564, 0.0699, 0.7], ["Al", 0.1098, 0.3875, 0.9319], ["O", 0.7448, 0.2314, 0.4315], ["O", 0.5322, 0.5574, 0.7867], ["O", 0.1665, 0.3769, 0.8845], ["Al", 0.3648, 0.9103, 0.6532], ["O", 0.7636, 0.9725, 0.4848], ["Ba", 0.72, 0.8582, 0.7745], ["O", 0.1185, 0.1195, 0.3964], ["Al", 0.7113, 0.1835, 0.6277], ["O", 0.4478, 0.5099, 0.8638], ["Al", 0.025, 0.3634, 0.539], ["Ba", 0.294, 0.6215, 0.8076], ["O", 0.385, 0.8758, 0.3957], ["Al", 0.2776, 0.9509, 0.9097], ["Ba", 0.0923, 0.1508, 0.4727], ["Ba", 0.3767, 0.321, 0.7533], ["Ba", 0.5117, 0.2512, 0.4412], ["O", 0.2078, 0.8018, 0.7742], ["Al", 0.2799, 0.4932, 0.5423], ["O", 0.5011, 0.294, 0.9503], ["Al", 0.0017, 0.2393, 0.5995], ["O", 0.2013, 0.9935, 0.5046], ["Ba", 0.4103, 0.6064, 0.9249], ["O", 0.6229, 0.4097, 0.727], ["Al", 0.5282, 0.5243, 0.4851], ["Ba", 0.1445, 0.7781, 0.4958], ["Ba", 0.611, 0.9802, 0.9121], ["Ba", 0.0396, 0.0837, 0.6839], ["Ba", 0.4086, 0.6383, 0.7015], ["O", 0.9909, 0.4863, 0.9168], ["O", 0.2183, 0.0123, 0.9543], ["O", 0.0075, 0.4014, 0.5877], ["Ba", 0.354, 0.2651, 0.6439], ["O", 0.2624, 0.7883, 0.9155], ["O", 0.007, 0.1985, 0.5489], ["O", 0.361, 0.4367, 0.582], ["O", 0.6478, 0.8587, 0.6025], ["Ba", 0.5854, 0.4042, 0.5715], ["O", 0.88, 0.145, 0.812], ["Al", 0.651, 0.5471, 0.7511], ["O", 0.8038, 0.5293, 0.7699], ["O", 0.0249, 0.5562, 0.6869], ["Ba", 0.7764, 0.391, 0.9098], ["O", 0.8644, 0.3814, 0.9884], ["O", 0.8936, 0.8863, 0.7288], ["O", 0.2384, 0.9692, 0.6775], ["O", 0.2132, 0.6367, 0.5541], ["O", 0.3494, 0.7494, 0.6423], ["O", 0.2337, 0.453, 0.9589], ["O", 0.2635, 0.4443, 0.6801], ["O", 0.1438, 0.6409, 0.8632], ["Ba", 0.8258, 0.5505, 0.4631], ["Ba", 0.9748, 0.0013, 0.9386], ["Al", 0.8286, 0.7901, 0.8695], ["O", 0.1361, 0.1845, 0.6203], ["Ba", 0.1484, 0.5697, 0.6237], ["O", 0.9188, 0.7712, 0.4857], ["O", 0.6367, 0.1288, 0.5851], ["O", 0.5057, 0.3105, 0.8162], ["O", 0.7569, 0.9255, 0.9679], ["O", 0.6574, 0.3353, 0.6315], ["Ba", 0.079, 0.9694, 0.8063], ["Al", 0.0629, 0.5043, 0.8721], ["Al", 0.7477, 0.7402, 0.9551], ["O", 0.6046, 0.0433, 0.7472], ["O", 0.1133, 0.6301, 0.99], ["O", 0.6247, 0.1174, 0.9849], ["O", 0.9631, 0.4741, 0.8349], ["O", 0.0319, 0.3109, 0.7119], ["O", 0.492, 0.9221, 0.6856], ["O", 0.776, 0.9363, 0.8504], ["Al", 0.5582, 0.9845, 0.5859], ["O", 0.2026, 0.1398, 0.7776], ["O", 0.6374, 0.6318, 0.3971], ["Ba", 0.8212, 0.4086, 0.6813], ["O", 0.9164, 0.3887, 0.5043], ["Ba", 0.0441, 0.307, 0.7862], ["Ba", 0.2299, 0.49, 0.4479], ["Ba", 0.6875, 0.2428, 0.7752], ["O", 0.9121, 0.7585, 0.9681], ["O", 0.3866, 0.8806, 0.9879], ["O", 0.4104, 0.9864, 0.6097], ["O", 0.4858, 0.5011, 0.4336]]}, "structure_after_r2scan": {"lattice_angstrom": [[10.88, 0.0, 0.0], [0.0, 10.88, 0.0], [0.0, 0.0, 35.309]], "sites_fractional": [["Si", 0.0177, 0.0096, 0.3855], ["Si", 0.2273, 0.2204, 0.3833], ["Si", 0.9855, 0.4852, 0.3814], ["Si", 0.2797, 0.7691, 0.3882], ["Si", 0.4858, 0.9791, 0.3809], ["Si", 0.7829, 0.2689, 0.3888], ["Si", 0.5322, 0.528, 0.3888], ["Si", 0.7354, 0.7382, 0.3813], ["Si", 0.1273, 0.371, 0.346], ["Si", 0.3741, 0.1222, 0.3453], ["Si", 0.129, 0.8676, 0.3493], ["Si", 0.3795, 0.6225, 0.3494], ["Si", 0.6289, 0.372, 0.3508], ["Si", 0.8759, 0.1219, 0.3486], ["Si", 0.6251, 0.8737, 0.3433], ["Si", 0.8766, 0.626, 0.3448], ["Si", 0.9987, 0.247, 0.3081], ["Si", 0.2467, 0.9961, 0.308], ["Si", 0.0026, 0.7514, 0.3082], ["Si", 0.2529, 0.4998, 0.3091], ["Si", 0.5014, 0.2526, 0.3093], ["Si", 0.7519, 0.0022, 0.308], ["Si", 0.4983, 0.7463, 0.3074], ["Si", 0.7476, 0.4985, 0.3084], ["Si", 0.125, 0.125, 0.2696], ["Si", 0.375, 0.375, 0.2696], ["Si", 0.125, 0.625, 0.2696], ["Si", 0.375, 0.875, 0.2696], ["Si", 0.625, 0.125, 0.2696], ["Si", 0.875, 0.375, 0.2696], ["Si", 0.625, 0.625, 0.2696], ["Si", 0.875, 0.875, 0.2696], ["Si", 0.0, 0.0, 0.2311], ["Si", 0.25, 0.25, 0.2311], ["Si", 0.0, 0.5, 0.2311], ["Si", 0.25, 0.75, 0.2311], ["Si", 0.5, 0.0, 0.2311], ["Si", 0.75, 0.25, 0.2311], ["Si", 0.5, 0.5, 0.2311], ["Si", 0.75, 0.75, 0.2311], ["Si", 0.125, 0.375, 0.1926], ["Si", 0.375, 0.125, 0.1926], ["Si", 0.125, 0.875, 0.1926], ["Si", 0.375, 0.625, 0.1926], ["Si", 0.625, 0.375, 0.1926], ["Si", 0.875, 0.125, 0.1926], ["Si", 0.625, 0.875, 0.1926], ["Si", 0.875, 0.625, 0.1926], ["Si", 0.0, 0.25, 0.1541], ["Si", 0.25, 0.0, 0.1541], ["Si", 0.0, 0.75, 0.1541], ["Si", 0.25, 0.5, 0.1541], ["Si", 0.5, 0.25, 0.1541], ["Si", 0.75, 0.0, 0.1541], ["Si", 0.5, 0.75, 0.1541], ["Si", 0.75, 0.5, 0.1541], ["Si", 0.125, 0.125, 0.1155], ["Si", 0.375, 0.375, 0.1155], ["Si", 0.125, 0.625, 0.1155], ["Si", 0.375, 0.875, 0.1155], ["Si", 0.625, 0.125, 0.1155], ["Si", 0.875, 0.375, 0.1155], ["Si", 0.625, 0.625, 0.1155], ["Si", 0.875, 0.875, 0.1155], ["Si", 0.001, 0.0011, 0.075], ["Si", 0.2518, 0.249, 0.0752], ["Si", 0.0012, 0.4976, 0.0806], ["Si", 0.2501, 0.7491, 0.0753], ["Si", 0.4893, 0.0121, 0.0781], ["Si", 0.7505, 0.251, 0.0754], ["Si", 0.4985, 0.4993, 0.0747], ["Si", 0.7483, 0.752, 0.0792], ["Si", 0.1214, 0.3792, 0.0405], ["Si", 0.3769, 0.134, 0.0324], ["Si", 0.1243, 0.8744, 0.0357], ["Si", 0.3755, 0.6252, 0.0342], ["Si", 0.6249, 0.3748, 0.0356], ["Si", 0.8776, 0.1274, 0.0348], ["Si", 0.6206, 0.8841, 0.0458], ["Si", 0.8749, 0.6209, 0.0453], ["Si", 0.9821, 0.2863, 0.9988], ["Si", 0.2766, 0.9761, 0.9975], ["Si", 0.003, 0.7215, 0.0042], ["Si", 0.2129, 0.5218, 0.9999], ["Si", 0.53, 0.2364, 0.9915], ["Si", 0.7199, 0.0128, 0.0035], ["Si", 0.4954, 0.7823, 0.0036], ["Si", 0.7736, 0.4922, 0.0033], ["O", 0.0494, 0.2625, 0.9575], ["O", 0.5955, 0.364, 0.4975], ["Al", 0.8525, 0.5382, 0.818], ["O", 0.5366, 0.9159, 0.5375], ["Ba", 0.0438, 0.6702, 0.742], ["O", 0.3875, 0.5278, 0.5041], ["O", 0.546, 0.028, 0.4195], ["Al", 0.8702, 0.8747, 0.4543], ["O", 0.8339, 0.1384, 0.8955], ["O", 0.627, 0.6333, 0.4983], ["Ba", 0.769, 0.7932, 0.5377], ["O", 0.7052, 0.0679, 0.6659], ["Ba", 0.3937, 0.2525, 0.8801], ["Ba", 0.7354, 0.8117, 0.6707], ["Ba", 0.367, 0.9643, 0.7444], ["Al", 0.58, 0.4391, 0.827], ["Ba", 0.2895, 0.104, 0.5583], ["O", 0.9863, 0.8051, 0.8951], ["O", 0.7337, 0.7562, 0.9076], ["Al", 0.861, 0.0665, 0.8538], ["O", 0.9771, 0.9675, 0.4284], ["Al", 0.1423, 0.7727, 0.889], ["O", 0.5788, 0.7474, 0.9671], ["O", 0.6454, 0.6322, 0.7144], ["O", 0.7371, 0.5686, 0.9653], ["O", 0.2495, 0.7206, 0.4299], ["O", 0.1734, 0.3812, 0.5158], ["Ba", 0.4286, 0.7265, 0.572], ["O", 0.7789, 0.7979, 0.4208], ["O", 0.032, 0.5439, 0.4204], ["O", 0.8803, 0.3837, 0.3946], ["O", 0.8531, 0.6886, 0.8341], ["O", 0.8961, 0.164, 0.6231], ["O", 0.2756, 0.2643, 0.4247], ["Al", 0.1611, 0.4134, 0.7071], ["O", 0.1753, 0.9337, 0.8763], ["O", 0.7386, 0.4425, 0.8379], ["O", 0.2152, 0.4607, 0.7532], ["Ba", 0.5459, 0.8528, 0.4672], ["O", 0.478, 0.1553, 0.7066], ["Ba", 0.7742, 0.1839, 0.5073], ["O", 0.4142, 0.0234, 0.8975], ["Al", 0.5902, 0.0432, 0.6997], ["Al", 0.1186, 0.3856, 0.9306], ["O", 0.7469, 0.2298, 0.4311], ["O", 0.5548, 0.5181, 0.7823], ["O", 0.1849, 0.3747, 0.8841], ["Al", 0.3867, 0.8942, 0.6516], ["O", 0.7739, 0.9566, 0.4848], ["Ba", 0.7598, 0.8209, 0.7741], ["O", 0.1208, 0.1181, 0.3953], ["Al", 0.7329, 0.1605, 0.6257], ["O", 0.4806, 0.4948, 0.8622], ["Al", 0.0281, 0.3537, 0.5378], ["Ba", 0.3186, 0.5975, 0.8086], ["O", 0.3861, 0.8747, 0.3955], ["Al", 0.2906, 0.9401, 0.9123], ["Ba", 0.1052, 0.1407, 0.4724], ["Ba", 0.4098, 0.3025, 0.7556], ["Ba", 0.5129, 0.2418, 0.4394], ["O", 0.2503, 0.7755, 0.7698], ["Al", 0.2838, 0.4759, 0.5392], ["O", 0.5046, 0.2955, 0.9506], ["Al", 0.0199, 0.2134, 0.5954], ["O", 0.2208, 0.9869, 0.5045], ["Ba", 0.4287, 0.5892, 0.925], ["O", 0.705, 0.3681, 0.7332], ["Al", 0.5339, 0.5086, 0.4852], ["Ba", 0.1582, 0.7705, 0.4957], ["Ba", 0.627, 0.9795, 0.9097], ["Ba", 0.0503, 0.0518, 0.6788], ["Ba", 0.4144, 0.627, 0.7034], ["O", 0.9993, 0.4789, 0.9123], ["O", 0.2247, 0.0082, 0.9551], ["O", 0.026, 0.378, 0.5878], ["Ba", 0.3631, 0.2142, 0.6487], ["O", 0.2762, 0.7771, 0.9185], ["O", 0.0171, 0.1868, 0.5443], ["O", 0.3601, 0.4016, 0.5772], ["O", 0.6641, 0.8379, 0.6006], ["Ba", 0.5898, 0.3817, 0.5725], ["O", 0.9257, 0.1134, 0.8128], ["Al", 0.6822, 0.5193, 0.7486], ["O", 0.8254, 0.5646, 0.7693], ["O", 0.0605, 0.5241, 0.6866], ["Ba", 0.7876, 0.3814, 0.9095], ["O", 0.8684, 0.3816, 0.9879], ["O", 0.9184, 0.8528, 0.7216], ["O", 0.2693, 0.9723, 0.6758], ["O", 0.2216, 0.6186, 0.5544], ["O", 0.3621, 0.7354, 0.6411], ["O", 0.2372, 0.4553, 0.9588], ["O", 0.2993, 0.4144, 0.6802], ["O", 0.1611, 0.6374, 0.8626], ["Ba", 0.8325, 0.5393, 0.462], ["Ba", 0.9832, 0.9937, 0.9424], ["Al", 0.845, 0.7817, 0.8732], ["O", 0.153, 0.1523, 0.615], ["Ba", 0.1808, 0.5302, 0.6226], ["O", 0.9339, 0.7602, 0.4835], ["O", 0.6537, 0.1101, 0.5836], ["O", 0.5376, 0.2831, 0.8193], ["O", 0.7573, 0.925, 0.9683], ["O", 0.6849, 0.3138, 0.6303], ["Ba", 0.1232, 0.9514, 0.8077], ["Al", 0.0803, 0.4985, 0.8691], ["Al", 0.7487, 0.7378, 0.9565], ["O", 0.6387, 0.0002, 0.7455], ["O", 0.1116, 0.628, 0.9897], ["O", 0.6272, 0.118, 0.9846], ["O", 0.9962, 0.4688, 0.8281], ["O", 0.0726, 0.2759, 0.7102], ["O", 0.5138, 0.9026, 0.6839], ["O", 0.7942, 0.9242, 0.8511], ["Al", 0.5773, 0.9656, 0.5841], ["O", 0.2469, 0.1287, 0.7834], ["O", 0.6379, 0.6323, 0.397], ["Ba", 0.857, 0.3769, 0.6782], ["O", 0.9044, 0.3892, 0.5094], ["Ba", 0.0731, 0.2843, 0.7853], ["Ba", 0.2386, 0.4877, 0.445], ["Ba", 0.7146, 0.1962, 0.7782], ["O", 0.9106, 0.7573, 0.9705], ["O", 0.3913, 0.8809, 0.9888], ["O", 0.4302, 0.9706, 0.608], ["O", 0.4954, 0.4919, 0.4331]]}, "definitions": "The barrier for holes is the channel's valence edge less the insulator's, and that for electrons is the insulator's conduction edge less the channel's. By our own rule, the glass's valence edge passes over one filled level for every 20 anions, which in oxides usually puts it 0.2 to 0.7 eV under the highest, and with nitrogen can put it further. Its conduction edge passes over up to as many empty levels that are spread over fewer than ten atoms.", "run_times": ["r²SCAN and HSE06 on the channel's crystal in our DFT code (8 atoms): 26 s on 16 vCPUs (Intel Xeon).", "melt, quench and vibrations of the glass with PET-MAD, 6 runs (99 atoms): 1,309 to 2,111 s each on 4 vCPUs (AMD EPYC).", "r²SCAN relaxation of the glass in our DFT code, 6 runs (99 atoms): 98 to 584 s each on 16 vCPUs (AMD EPYC).", "levels of the glass in our DFT code, once with HSE06 and twice with dielectric-dependent PBE0, 6 runs (99 atoms): 202 to 371 s each on 16 vCPUs (AMD EPYC).", "melt and quench of the insulator on the channel with PET-MAD, 10 runs (214 atoms): 569 to 1,355 s each on 16 vCPUs (AMD EPYC, Intel Xeon).", "r²SCAN relaxation of the stack in our DFT code, 10 runs (214 atoms): 150 to 335 s each on 16 vCPUs (AMD EPYC, Intel Xeon)."]}